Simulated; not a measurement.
{"formula": "HoYAc2O6", "space_group": "P2_1/c", "property": "refractive index and optical absorption", "method": {"name": "r²SCAN by independent particles, moved to HSE06's gap, without excitons, local fields, phonons or spin–orbit coupling", "program": "our DFT code", "known_error": "We have no test with 4f electrons held in the core, and in our tests on 54 other crystals with direct gaps over 1.2 eV, it missed the refractive index measured below the gap by 3% on average."}, "notes": ["The 4f electrons of Ho are held in the core, so every transition from or to them is missing, and the real crystal can absorb light below these onsets.", "The remaining notes are on the crystal's structure and ground state.", "Ho is calculated as trivalent, with its 4f electrons held in the core, so their moment and levels are left out. Its PAW file is pslibrary's, regenerated with an added f projector that was set by agreement with VASP.", "The gap in r²SCAN is usually too narrow, but the 4f levels that are left out, above all Pr's and Tb's, can really lie inside a wide gap, and make the real one narrower still.", "The ground state's values with spin–orbit coupling are our DFT code's without it, plus the changes that VASP finds in r²SCAN, since our DFT code can't add it with our PAW files that hold 4f electrons in the core."], "structure": {"cell": {"a": 6.003, "b": 6.164, "c": 10.48, "beta": 124.92}, "sites": [["Ho", "2a", 0, 0, 0], ["Y", "2d", 0.5, 0, 0.5], ["Ac", "4e", 0.2367, 0.0468, 0.75], ["O", "4e", 0.1379, 0.2009, 0.4395], ["O", "4e", 0.2399, 0.6994, 0.4398], ["O", "4e", 0.3614, 0.0461, 0.2491]], "relaxed_in": "r²SCAN", "starting_structure": "a calculated one from the Alexandria database"}, "values": {"refractive_index_at_long_wavelengths": 1.99, "electronic_permittivity": 3.94, "refractive_index_at_589_nm": 2.02, "refractive_index_at_589_nm_by_polarisation": {"perpendicular to the ab plane": 2.0, "along b": 2.02, "along a": 2.03}, "birefringence_at_long_wavelengths": 0.031, "birefringence_at_589_nm": 0.034, "abbe_number": 43, "onset_of_direct_absorption_at_1_per_μm_eV": 6.02, "onset_above_band_gap_eV": 0.19, "onset_of_direct_absorption_at_10_per_μm_eV": 6.58, "direct_absorption_at_589_nm_per_μm": 0, "efficiency_of_an_ideal_solar_cell_0.5_μm_thick_by_direct_absorption_percent": 0.0}, "ground_state": {"method": "r²SCAN", "program": "our DFT code", "energy_above_hull_meV_per_atom": 0, "magnetic_order_without_4f_moments": "none"}, "notes_on_the_results": {"notes": ["Every transition is moved up by 0.82 eV, which makes the least direct gap 5.95 eV, as in HSE06. The band gap in HSE06 is 5.83 eV, and without phonons nothing is absorbed between the two.", "The transition across r²SCAN's least direct gap, at Γ, is allowed: its Kane energy 2|p|²/m is 4.14 eV, as a mean over polarisations. That is summed over the 2 transitions within about 0.03 eV of the lowest. Another strong transition lies only 0.15 eV higher, and isn't counted.", "Some polarisation reaches 1 per μm at 5.98 eV, and at 6.09 eV all of them do, a spread of 0.12 eV. The first polarisation lies along b and the last along a, 90° apart.", "Up to 13 eV, the mean ε₂, smoothed by 0.1 eV, has peaks of 6.8 at 8.4 eV and 4.2 at 12.3 eV.", "The onsets share the error of HSE06's gap. In our tests on crystals other than halides to which it gave 4 to 6 eV, HSE06 missed 14 measured band gaps by 0.4 eV on average, nearly always too narrow, and 28 edges of absorption by as much, either way."]}, "run_times": {"this_property": ["Our DFT code, HSE06 single point with band energies (20 atoms, 18 k-points, bands at 8 k-points): 10 min on 32 vCPUs (Intel Xeon).", "Our DFT code, r²SCAN single point with independent-particle optics, 2 runs (20 atoms, 60 k-points): 62 s (1 k-point for the optics, 109 empty bands) and 23 min (134 empty bands, k·p interpolation between the k-points) on 4 vCPUs (Intel Xeon).", "Together these used 7.1 vCPU-hours."]}}